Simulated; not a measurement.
{"formula": "Zr3SiO8", "space_group": "I-42m", "property": "point defect", "of": {"defect": "N on O's site", "site": ["O", "8i", 0.201, 0.201, 0.4161]}, "method": {"name": "r²SCAN supercell at one k-point, searched from several starting structures in PBEsol, relaxed in VASP, given its energies by single points in our DFT code, corrected for its size, and set against HSE06's band edges", "program": "VASP 6.6.1 for the supercells' structures, with our DFT code for their energies, our DFT code for the band edges and the permittivity, and pydefect 0.10.1 for the correction", "known_error": "Twenty-four acceptors' levels were 0.26 eV from measured ones on average, and mostly too deep; formation energies were 0.5 eV off for Schottky and Frenkel pairs, nearly all in halides, and a like calculation of neutral oxygen vacancies was 0.8 eV off. All those tests but the oxygen vacancies' had VASP's energies for the supercells, and not our DFT code's. The cells weren't relaxed again in our DFT code, which would usually change the energies only slightly. A capture's relaxation and emission peak are more sensitive to that."}, "notes": ["No charge more positive than +3 was calculated, though it may reach one, so a level may be missing, and the formation energy too high. Only the nearest neighbours are listed, so longer bonds may be left out. HSE06 often makes so wide a gap too narrow, by a few tenths of an eV or, in the widest, by over 2 eV, so levels may lie further from one edge or both than is given, and one just inside the true gap may be missed. The edges' error also passes into the formation energies of charged states, and of those with a shallow or localised carrier.", "The remaining notes are on the crystal's structure and ground state.", "The gap in r²SCAN is typically 20 to 30% too narrow, by our tests."], "caution": "Some of these results are doubtful; see the notes after them.", "values": {"host_band_gap_eV": 5.66, "stable_charges": null, "transition_levels": [{"charges": "+3/+2", "above_valence_band_eV": null, "below_conduction_band_eV": null}, {"charges": "+2/+1", "above_valence_band_eV": null, "below_conduction_band_eV": null}, {"charges": "+1/0", "above_valence_band_eV": null, "below_conduction_band_eV": null}, {"charges": "0/-1", "above_valence_band_eV": 1.88, "below_conduction_band_eV": 3.77}], "formation_energy_with_fermi_level_at_valence_band_top_eV": {"+3": null, "+2": null, "+1": null, "0": 2.48, "-1": 4.36}, "formation_energy_with_fermi_level_in_mid_gap_eV": 1.53, "growth_for_these_energies": {"favours_the_defect": "most", "chemical_potentials_from_elements_at_0_K_eV": {"N": -1.03, "O": -3.84}, "in_equilibrium_with": ["the phases into which the crystal would decompose, in its place", "N₂ gas at 1000 K and 1 bar", "solid ZrO₂ from the Materials Project", "solid Si₂ON₂ from the Materials Project"]}, "unpaired_electrons": {"+3": null, "+2": null, "+1": 0, "0": 1, "-1": 0}, "capture_of_a_carrier": {"charge_before": 0, "captures": "electron", "zero_phonon_line_eV": 3.77, "relaxation_energy_eV": 1.35, "mean_phonon_energy_meV": 59, "huang_rhys_factor": null, "classical_barrier_to_nonradiative_capture_eV": null, "emission_peak_if_radiative_eV": 2.43, "emission_width_at_300_K_eV": 0.74}}, "structure": {"cell": {"a": 4.966, "c": 10.455}, "sites": [["Zr", "2a", 0, 0, 0], ["Zr", "4d", 0, 0.5, 0.25], ["Si", "2b", 0, 0, 0.5], ["O", "8i", 0.1893, 0.1893, 0.1613], ["O", "8i", 0.201, 0.201, 0.4161]], "relaxed_in": "r²SCAN", "starting_structure": "a calculated one from the Open Quantum Materials Database"}, "ground_state": {"method": "r²SCAN", "program": "our DFT code", "energy_above_hull_meV_per_atom": 47, "magnetic_order": "none"}, "notes_on_the_results": {"notes": ["Charges from +3 to −1 were calculated, in a supercell of 96 atoms whose images lie 9.9 Å apart. There, at one mean-value k-point, away from Γ, VASP relaxed 14 defect structures with PBEsol, and then, with r²SCAN, the best at each charge that the defect held. A relaxation stops, often at its first step in the second functional, once it is predicted to gain under 4 meV more in the first or 8 meV in the second, and that gain is counted. One that runs out of steps may have up to 50 meV left. The size correction (after Kumagai and Oba) uses a static permittivity of 16 to 24 by axis. Of two sites it is on the one that is lowest at a charge of −1, by 0.44 eV in PBEsol. Its other charges were started only there, and on another site its levels may differ.", "Aligned by the mean electrostatic potential, HSE06's valence-band top lies 0.76 eV below r²SCAN's, and its conduction-band bottom 0.37 eV above r²SCAN's, whose gap is 4.53 eV with the supercell's settings. Unless it is said below, a deep level stays put while those edges move, so its depth changes by that edge's shift.", "The formation energies and levels are from single points in our DFT code with r²SCAN, at the same k-point, on the structures that VASP relaxed: the perfect cell's and the defect's at charges of +3, +2, +1, 0 and −1. The elements' energies are our DFT code's too, as the chemical potentials are. The structures, the spins, the orbitals that decide which states count and the relaxation that follows a capture are VASP's. So are r²SCAN's own gap and band edges above, and the energy by which the perfect crystal traps a carrier, which therefore compares only roughly with the energies here.", "At a charge of −1, it has 1 Si at 1.70 Å and 3 Zr at 2.17 to 2.34 Å, where O had 1 Si at 1.66 Å and 3 Zr at 2.28 to 2.49 Å. At a charge of 0, with one unpaired electron and 70% of the atoms' spin on one N, it has 1 Si at 1.73 Å and 2 Zr at 2.28 to 2.37 Å, where O had 1 Si at 1.66 Å and 3 Zr at 2.28 to 2.49 Å (of which 1 Zr is now 2.73 Å away). At a charge of +2, with one unpaired electron and 73% of the atoms' spin on one N, it has 1 O at 1.41 Å and 1 Zr at 2.31 Å, where O had 1 Si at 1.66 Å and 3 Zr at 2.28 to 2.49 Å (of which 2 Zr are now 3.12 to 3.25 Å away and 1 Si is now 1.90 Å away), and lies 1.0 Å off the site. At a charge of +3, it has 2 O at 1.44 to 1.52 Å and 1 Zr at 2.50 Å, where O had 1 Si at 1.66 Å and 3 Zr at 2.28 to 2.49 Å (of which 2 Zr are now 3.16 to 3.56 Å away and 1 Si is now 1.86 Å away), and lies 1.2 Å off the site.", "At a charge of +1 it or the atoms near it can rearrange, but the best such structure that was found misses being stable by 0.28 eV where it comes nearest: it has 1 O at 1.55 Å, 1 Si at 1.76 Å and 1 Zr at 2.09 Å, where O had 1 Si at 1.66 Å and 3 Zr at 2.28 to 2.49 Å (of which 2 Zr are now 3.13 Å away), and lies 0.8 Å off the site.", "These energies put the crystal 47 meV per atom above its competing phases of other formulas, so it is taken as level with them, which narrows the chemical potentials' range or fixes them.", "At a charge of 0 the defect can capture an electron from the conduction-band bottom, which frees 3.77 eV. The atoms then move, by 3.3 amu^½ Å in mass-weighted distance, and give 1.35 eV to phonons, so the emission peaks at 2.43 eV. Of that relaxation, 0.33 eV is the correction for the cell's size, mostly for the ions' polarisation beyond it. The motion and its forces are only those within the cell. By the forces that set off that motion, the phonons' mean energy is 59 meV. That makes the band 0.66 eV wide at half its height in the cold, and 0.74 eV at 300 K. The classical barrier to capture and the Huang–Rhys factor are too sensitive to the small forces that were left on the initial structure to be given. Any error in HSE06's gap passes into these energies. Stiff modes rule the phonons' mean energy, so a Huang–Rhys factor made from it would be a lower bound. The electron is taken from its band's edge, though by this method it first traps itself in this crystal, by 0.57 eV, which would lower the zero-phonon line by as much. In our tests in GaN, this method's emission peaks were 0.15 to 0.9 eV too low.", "The closed shell at a charge of +1 came out unstable beside a stable open one, from whose structure it wasn't started. So a lower form or spin of it may have been missed, and its energy and levels aren't settled.", "These numbers aren't settled, and are only for information. With the Fermi level at the valence-band top, the formation energy came out at 0.94 eV at a charge of +1.", "N₂ and O₂ are taken as no richer than at 1000 K and 1 bar, and all else is at 0 K. With the Fermi level near enough to the valence-band top, or less than 1.29 eV below the conduction-band bottom, its energy is below zero, so it would form until it had pushed the Fermi level back.", "With two or more holes, this defect may have a lower structure than the search found, since the atoms around it can then bond or move in more ways than were tried. So the values that this is likeliest to change aren't given, and the others are for the structures that were found."]}, "run_times": {"this_property": ["Our DFT code, r²SCAN single point, 7 runs: from 5 s (12 atoms, 75 k-points) to 91 s (96 atoms, 1 k-point, spin-polarised) on 4 vCPUs (Intel Xeon), summing to 5.3 min.", "Our DFT code, HSE06 single point with band energies (12 atoms, 75 k-points, bands at 4 k-points): 84 s on 16 vCPUs (AMD EPYC).", "Our DFT code, r²SCAN single point with band energies (12 atoms, 147 k-points, bands at 4 k-points): 6 s on 4 vCPUs (Intel Xeon 6975P-C).", "Our DFT code, r²SCAN DFPT Γ-point phonons, permittivity and Born charges with their ground state (12 atoms, 75 k-points, further k-points of its own for the field's response): 13 s on 16 vCPUs (AMD EPYC).", "pydefect, finite-size charge corrections, 17 runs: 2 to 3 s each on 4 vCPUs, summing to 49 s.", "Its runs, timed or not, include those on the perfect crystal, and any on an element, but not those behind its hull of competing phases."]}}